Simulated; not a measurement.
{"formula": "CaCrF5", "space_group": "P2_1/c", "property": "electric field gradients and quadrupole couplings", "method": {"name": "r²SCAN+U (U = 1 eV on Cr)", "program": "dft", "known_error": "In our tests on 74 crystals, none a known magnet or with a U, 83 quadrupole couplings lay typically 10% from the measured ones, but small ones can be far off, and in four salts with nearly degenerate d orbitals Fe's Mössbauer splittings were mostly 1.6 to 3 times too large."}, "notes": ["The gradients are for atoms at rest. Vzz is the tensor's principal value of largest size. A coupling is the size of eQVzz/h, for the isotope's tabulated quadrupole moment Q (Stone, IAEA, INDC(NDS)-0833, 2021). A site's number counts its element's sites in the structure's order.", "The gradients are those of the magnetic state, whose order, uneven filling of the orbitals or slight distortion can give a site a gradient or an asymmetry that the structure's symmetry forbids. Where it makes a site's atoms differ, the largest is given. An NQR line leaves out the hyperfine field of that order, which would split it.", "The remaining notes are on the crystal's structure and ground state.", "In our tests on five chlorides and bromides, the gap in r²SCAN with a U was up to 1.5 eV too narrow. We have tested no fluoride, whose gap may be several eV too narrow.", "r²SCAN+U can choose the wrong magnetic order, or give one to a crystal that really has none."], "caution": "Some of these results are doubtful; see the notes after them.", "structure": {"cell": {"a": 5.44, "b": 10.102, "c": 7.498, "beta": 109.72}, "sites": [["Ca", "4e", 0.0312, 0.0204, 0.2551], ["Cr", "4e", 0.3919, 0.2459, 0.5996], ["F", "4e", 0.105, 0.122, 0.5556], ["F", "4e", 0.1466, 0.1123, 0.004], ["F", "4e", 0.3266, 0.6399, 0.362], ["F", "4e", 0.3617, 0.2007, 0.3412], ["F", "4e", 0.3844, 0.603, 0.8074]], "relaxed_in": "r²SCAN+U (U = 1 eV on Cr)", "starting_structure": "a calculated one from the Alexandria database"}, "values": {"sites": {"Ca": {"Vzz_1e21_V_per_m2": -2.24, "asymmetry": 0.99, "isotope": "43Ca", "quadrupole_coupling_size_MHz": 2.21, "highest_NQR_line_MHz": 0.425}, "Cr": {"Vzz_1e21_V_per_m2": 4.96, "asymmetry": 0.1, "isotope": "53Cr", "quadrupole_coupling_size_MHz": 18.0, "highest_NQR_line_MHz": 9.01}, "F1": {"Vzz_1e21_V_per_m2": 7.06, "asymmetry": 0.55}, "F2": {"Vzz_1e21_V_per_m2": 7.63, "asymmetry": 0.57}, "F3": {"Vzz_1e21_V_per_m2": 9.93, "asymmetry": 0.06}, "F4": {"Vzz_1e21_V_per_m2": 10.9, "asymmetry": 0.45}, "F5": {"Vzz_1e21_V_per_m2": 9.66, "asymmetry": 0.11}}}, "ground_state": {"method": "r²SCAN+U", "program": "dft", "energy_above_hull_meV_per_atom": 9, "magnetic_order": "ferromagnetic", "kind_of_order_is_decided_in_this_method": false}, "notes_on_the_results": {"notes": ["Where the asymmetry is near 1, Vzz's sign and axis say little.", "The remaining notes are on the crystal's structure and ground state.", "The magnetic order is undecided, since the lowest states are too close to rank with confidence.", "The gap depends on the order: in r²SCAN+U and on the same k-points, another state, with opposed spins and no net moment, has a gap that is 0.46 eV wider."]}, "run_times": {"this_property": ["r²SCAN+U single point with electric field gradients (28 atoms, 108 k-points, spin-polarised): 46 s on 16 vCPUs (AMD EPYC)."]}}